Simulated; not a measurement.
{"formula": "Ca3GeSi2O9", "space_group": "P-1", "property": "large polarons", "method": {"name": "r²SCAN, by Fröhlich's model and Feynman's solution of it, from the band masses, the Born charges and the vibrations at Γ", "program": "dft", "known_error": "In our tests on six simple semiconductors and halides, the electrons' coupling lay within 20% of the value that follows from measurements in five (listed by Devreese, arXiv:cond-mat/0004497) and was half of it in CuCl (whose measured phonon we took from memory), and holes, edges of d or f bands and compounds of Pb, Bi or Po weren't tested."}, "notes": ["Masses are in electron masses, at the polar phonons' energy from each band edge, and α is the Fröhlich coupling. The model leaves out short-range forces, which can trap a carrier whatever its α.", "Here k is in the reciprocal vectors of the cell that is given.", "The remaining notes are on the crystal's structure and ground state.", "The gap in r²SCAN is typically 20 to 30% too narrow, by our tests."], "values": {"electron_frohlich_coupling": 2.37, "electron_polaron_binding_meV": 161, "electron_polaron_mass_m_e": 0.84, "hole_frohlich_coupling": 8.35, "hole_polaron_binding_meV": null, "hole_polaron_mass_m_e": null, "mean_longitudinal_polar_phonon_meV": 66}, "structure": {"cell": {"a": 7.141, "b": 7.398, "c": 7.987, "alpha": 103.35, "beta": 95.09, "gamma": 90.45}, "sites": [["Ca", "2i", 0.0323, 0.2564, 0.0067], ["Ca", "2i", 0.2659, 0.9206, 0.7099], ["Ca", "2i", 0.2668, 0.4319, 0.7074], ["Ge", "2i", 0.2279, 0.109, 0.3183], ["Si", "2i", 0.2265, 0.5522, 0.3191], ["Si", "2i", 0.4436, 0.7722, 0.1017], ["O", "2i", 0.0228, 0.0333, 0.1874], ["O", "2i", 0.0334, 0.5671, 0.2013], ["O", "2i", 0.238, 0.1259, 0.5347], ["O", "2i", 0.2305, 0.6358, 0.5229], ["O", "2i", 0.2738, 0.3306, 0.2801], ["O", "2i", 0.2989, 0.7237, 0.9304], ["O", "2i", 0.3323, 0.2362, 0.9064], ["O", "2i", 0.4024, 0.6383, 0.2368], ["O", "2i", 0.4158, 0.9874, 0.2156]], "relaxed_in": "r²SCAN", "starting_structure": "a calculated one from the Materials Project"}, "ground_state": {"method": "r²SCAN", "program": "dft", "energy_above_hull_meV_per_atom": 10, "magnetic_order": "none"}, "notes_on_the_results": {"notes": ["ε∞ is 2.79 and ε₀ is 7.34, and 1/ε∞ − 1/ε₀, as a mean over directions, is 0.222. The longitudinal polar modes that screen most lie between 33 and 132 meV. One mean stands for them only roughly.", "Electrons, at Γ: the conductivity mass is 0.52, and α uses ⟨√m⟩² = 0.51. Summed over the polar modes, α is 2.37, and with a mean phonon of 66 meV the length √(ħ/2mω) is 10.6 Å. The polaron is bound by 161 meV, and its mass is 0.84.", "Holes, at the zone-boundary point k = (0.5, 0.5, −0.5): the conductivity mass is 7.8, and α uses ⟨√m⟩² = 6.3, over 2 bands. Summed over the polar modes, α is 8.35, and with a mean phonon of 66 meV the length √(ħ/2mω) is 3.0 Å. The polaron is bound by 680 meV, and its mass is 350. The bands' mixing, which is left out, would make the polaron heavier. By direction and band, the masses run from about 1.7 to 14 or more, so one mass stands for them only roughly. The polaron's binding and mass count as no value, since so strongly coupled a carrier may well trap itself and hop, which a large polaron's model doesn't describe. Many carriers would lie further from the edge than the band was followed, so the conductivity mass and the polaron's mass are rough.", "Each band within 0.12 eV of an edge is calculated out to 0.4 Å⁻¹ from it, and interpolated smoothly between the calculated directions. The conductivity mass is from the carriers' mean squared speed in those bands, by Boltzmann's weights. Their kT is set to two fifths of the phonons' energy, so that a parabolic band's current would be carried at that energy.", "For the coupling and the range of masses, a band is taken as a parabola in each direction, which understates α and the polaron's mass where it flattens further out. Where it doesn't reach the phonons' energy, the parabola is fitted where it comes nearest to that, and is rough. In the coupling, a split-off band counts by its Boltzmann factor at 300 K, or is left out if it's over 0.04 eV away and flat in some direction. A polaron's mass is the conductivity mass times the factor that Feynman's whole solution gives for the ellipsoid that best fits its band."]}, "run_times": {"this_property": ["r²SCAN DFPT Γ-point phonons, permittivity and Born charges with their ground state (30 atoms, 24 k-points, further k-points of its own for the field's response): 3.5 min on 16 vCPUs (Intel Xeon).", "r²SCAN single point with band energies, 2 runs (30 atoms, 24 k-points, bands at 189 k-points): 35 to 59 s each on 16 vCPUs (Intel Xeon).", "Together these used 81 vCPU-minutes."]}}